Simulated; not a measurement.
{"formula": "BaSr2Pd2", "space_group": "P4/mbm", "property": "optical response and colour of a metal", "method": {"name": "r²SCAN", "program": "dft", "known_error": "In our tests on 21 metals, its reflectance near 633 nm missed the measured one by 4 percentage points in the median, but by 19 to 28 in copper, TiN and AuAl₂, and in an earlier test by 38 in VN."}, "notes": ["The spectrum is that of independent particles, without local fields or spin–orbit coupling. The free electrons' damping isn't calculated, but taken as 0.1 eV. The transitions between bands are smeared by 0.1 eV, and their lifetimes, which would smooth peaks and dips, are left out.", "A reflectance is a flat surface's at normal incidence, and the colour is that of its mirror reflection in daylight. They and ε are means over polarisations. The film is free-standing and has that mean ε, and the sunlight is AM1.5G. The sphere is far smaller than the wavelength, and a value for a range is a mean over photon energy.", "The lowest plasmon is taken as the first energy at which ε₁ rises through zero with an ε₂ under 2, or under 5 if that zero is sharp. The strongest peak of energy loss can lie far higher."], "structure": {"cell": {"a": 8.268, "c": 4.585}, "sites": [["Ba", "2a", 0, 0, 0], ["Sr", "4h", 0.1589, 0.6589, 0.5], ["Pd", "4g", 0.3804, 0.8804, 0]], "relaxed_in": "r²SCAN", "starting_structure": "a calculated one from the Alexandria database"}, "values": {"unscreened_plasma_energy_of_free_electrons_eV": 1.98, "least_unscreened_plasma_energy_over_polarisations_eV": 1.68, "polarisation_of_plasmon_and_onset": "along c", "lowest_plasmon_eV": 6.62, "interband_onset_eV": null, "reflectance_percent": {"450 nm": 42, "550 nm": 50, "633 nm": 48, "650 nm": 48}, "permittivity_at_633_nm": {"ε1": -0.02, "ε2": 15}, "interband_ε2": {"0.5 eV": 39, "0.75 eV": 29, "1 eV": 28, "1.25 eV": 25, "1.5 eV": 19, "2 eV": 15, "3 eV": 8.8, "5 eV": 3.1}, "plasmonic_quality_−ε1/ε2_at_633_nm": 0.0, "colour_CIELAB": {"L*": 76, "a*": -2, "b*": 7, "C*": 7}, "sunlight_absorbed_by_an_opaque_piece_percent": 47, "daylight_through_a_10_nm_film_percent": 34, "width_of_hyperbolic_range_eV": 0.0, "absorption_of_a_small_sphere_in_water_um2_per_um3": {"400 to 700 nm": 25, "700 to 1350 nm": 7.0}, "mean_interband_ε2_from_800_to_2500_nm": 27}, "ground_state": {"method": "r²SCAN", "program": "dft", "energy_above_hull_meV_per_atom": 61, "magnetic_order": "none"}, "notes_on_the_results": {"notes": ["The free electrons' plasma energy is 1.98 eV (1.7 across c and 2.5 along c). The plasmon is given for light polarised along c, where the crystal conducts best. That polarisation's ε₁ first rises through zero at 0.31 eV, but with an ε₂ of 90 that is too damped to count as a plasmon. The lowest zero that is sharp, or has little loss, is the plasmon at 6.62 eV. By axis, the lowest plasmons are: 7.52 eV (a zero at 0.25 eV is too damped) across c and 6.62 eV (a zero at 0.31 eV is too damped) along c.", "For light polarised along c, the ε₂ of the transitions between bands is already over 1 at 0.3 eV, the lowest energy that is looked at, so no onset is given. A clear window, in which it stays under 1 just above the plasmon, is looked for only where the plasmon lies under 5 eV.", "At 633 nm, by axis, ε is 0.07 + 18i across c and −0.21 + 8.2i along c. Depending on the polarisation, it reflects 52% across c and 39% along c, a contrast of 13 points.", "The absorption of a small sphere of it in water has no strong, clear peak between 0.5 and 5 eV, but rises to 128 μm² per μm³ by 5 eV. The sphere's plasmon needs ε₁ near −3.5 and a small ε₂.", "From 0.43 eV to 1.62 eV, ε₁ is negative for one polarisation and positive for another, and that is the widest of several such stretches. But to count as hyperbolic it has to be larger in size than ε₂ in both, and no such range is 0.05 eV wide. Within that stretch it comes nearest at 0.92 eV, where ε is 21 + 27i across c and −16 + 25i along c."]}, "run_times": {"this_property": ["r²SCAN single point with independent-particle optics (10 atoms, 192 k-points, 96-point k-mesh for the optics, 202 bands, k·p interpolation between the k-points): 4.3 min on 4 vCPUs (Intel Xeon)."]}}